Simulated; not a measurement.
{"formula": "Ba2MnO4", "space_group": "Pnma", "property": "altermagnetism and spin splitting", "method": {"name": "r²SCAN+U (U = 1.7 eV on Mn)", "program": "dft", "known_error": "Its classing of a given order agreed with a second analysis for all 137 antiferromagnets in our tests, so it is as sure as the calculated order and structure."}, "notes": ["In the calculated order, spins are opposed in all of the Mn–Mn pairs at 4.63 Å and in none at 5.30 Å. The real crystal's pattern can be another.", "The remaining notes are on the crystal's structure and ground state.", "In our tests on oxides, the gap in r²SCAN with a U missed measured ones by 0.5 eV on average, and was about as often too wide as too narrow.", "r²SCAN+U can choose the wrong magnetic order, or give one to a crystal that really has none."], "caution": "The crystal's structure or ground state is in some doubt; see the notes after the results.", "structure": {"cell": {"a": 7.669, "b": 5.786, "c": 10.491}, "sites": [["Ba", "4c", 0.0004, 0.25, 0.1977], ["Ba", "4c", 0.3585, 0.25, 0.9172], ["Mn", "4c", 0.288, 0.25, 0.5754], ["O", "4c", 0.0169, 0.25, 0.8919], ["O", "4c", 0.1755, 0.25, 0.4212], ["O", "8d", 0.2011, 0, 0.6418]], "relaxed_in": "r²SCAN+U (U = 1.7 eV on Mn)", "starting_structure": "a guess, made by putting other elements into another crystal's structure, and relaxing or resizing it with learned potentials"}, "values": {"is_altermagnet": false, "largest_spin_moment_within_a_sphere_μB": 2.3, "best_other_order_less_best_altermagnet_meV_per_magnetic_atom": -5.1}, "ground_state": {"method": "r²SCAN+U", "program": "dft", "energy_above_hull_meV_per_atom": 89, "magnetic_order": "antiferromagnetic"}, "notes_on_the_results": {"notes": ["It isn't an altermagnet, since an inversion takes one spin's atoms to the other's, which makes the two spins' bands the same at every k-point. Of the orders that were searched, the best altermagnet lies 5.1 meV per Mn higher. That compares the best order of each sort on the structure and k-points of the search's rougher runs, and so leaves out what each gains by relaxing.", "The remaining notes are on the crystal's structure and ground state.", "The crystal's relaxation moved far from the starting structure.", "The crystal's relaxation began in space group P2_1/c with 28 atoms in the primitive cell, and ended within 0.03 Å of the higher symmetry of space group Pnma.", "Another structure of this formula, one from the Materials Project in space group I4/mmm, lies 62 meV per atom below the crystal."]}}